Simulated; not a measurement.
{"formula": "Pr6Fe13Hg", "space_group": "I4/mcm", "property": "magnetic ground state among collinear orders", "method": {"name": "r²SCAN", "program": "our DFT code", "known_error": "On metals of V to Ni other than oxides and halides in our tests, it told rightly whether a magnet has a net moment or is an antiferromagnet in 82 of 96, made strong magnets' net moments 14% too large on average, and gave moments to 13 of 22 that have no magnetic order. Its competing phases and elements may have used any of our builds. Put on one zero, their energies agreed within 0.13 meV per atom in nine of ten, but about one magnetic run in fifty ended in another state."}, "notes": ["The moments are spins alone, and a site's is that within a sphere whose radius is about 0.4 of its atom's shortest bond.", "A label such as Pr1 counts that element's sites, in the structure's order.", "The values with spin–orbit coupling rest on a further run, with no atom moved and the spins started along c. All the others leave it out. That run, and the one without it on the same k-points, are VASP's in r²SCAN, since our DFT code can't add it with our PAW files that hold 4f electrons in the core. VASP's hold them there too.", "Moments that are too large can reverse the polarisation's sign, as they do in iron.", "Pr is calculated as trivalent, with its 4f electrons held in the core, so their moment and levels are left out. Its PAW file is pslibrary's, regenerated with an added f projector that was set by agreement with VASP.", "r²SCAN puts the magnetic metals Cr, Fe and Co too low in energy beside many of their compounds, so one that has been made can seem unstable, most of all where that element is among its competing phases.", "In our tests r²SCAN made most magnetic metals' net moments too large, a few by over half. A weak moment can be several times too large, and even a large one may not be real.", "The ground state's values with spin–orbit coupling are our DFT code's without it, plus the changes that VASP finds in r²SCAN, since our DFT code can't add it with our PAW files that hold 4f electrons in the core."], "caution": "Some of these results are doubtful; see the notes after them.", "values": {"magnetic_order_without_4f_moments": "ferromagnetic", "kind_of_order_is_decided_in_this_method": false, "net_moment_without_4f_moments_μB_per_formula_unit": 30.62, "magnetisation_without_4f_moments_T": 0.91, "site_moments_without_4f_moments_μB": {"Pr1": -0.34, "Pr2": -0.24, "Fe1": 2.51, "Fe2": 2.78, "Fe3": 2.9, "Fe4": 2.73, "Hg": 0.1}, "spin_polarisation_at_fermi_level_percent_without_4f_moments": -42, "with_spin_orbit": {"sizes_of_spin_moments_without_4f_moments_μB": {"Pr": 0.28, "Fe": {"from": 2.51, "to": 2.89}}, "net_spin_moment_without_4f_moments_μB_per_formula_unit": 30.5}, "without_it_on_the_same_k_points": {"sizes_of_spin_moments_without_4f_moments_μB": {"Pr": 0.28, "Fe": {"from": 2.5, "to": 2.9}}, "net_spin_moment_without_4f_moments_μB_per_formula_unit": 30.48}, "list_of_orders": [{"order": "parallel spins", "energy_meV_per_magnetic_atom": 0}, {"order": "spins opposed in none of the Fe1–Fe2 pairs at 2.44 Å, none of the Fe2–Fe4 pairs at 2.49 Å, none of the Fe1–Fe3 pairs at 2.53 Å and all of the Fe3–Fe3 pairs at 7.75 Å", "energy_meV_per_magnetic_atom": 0.4}, {"order": "spins opposed in none of the Fe1–Fe2 pairs at 2.44 Å, all of the Fe2–Fe4 pairs at 2.49 Å, none of the Fe1–Fe3 pairs at 2.53 Å and none of the Fe3–Fe3 pairs at 7.75 Å", "energy_meV_per_magnetic_atom": 177}, {"order": "spins opposed in all of the Fe1–Fe2 pairs at 2.44 Å, none of the Fe2–Fe4 pairs at 2.49 Å, none of the Fe1–Fe3 pairs at 2.53 Å and none of the Fe3–Fe3 pairs at 7.75 Å", "energy_meV_per_magnetic_atom": 252}]}, "structure": {"cell": {"a": 8.124, "c": 23.705}, "sites": [["Pr", "8f", 0, 0, 0.1082], ["Pr", "16l", 0.1614, 0.6614, 0.1872], ["Fe", "4d", 0, 0.5, 0], ["Fe", "16k", 0.0674, 0.2078, 0], ["Fe", "16l", 0.1136, 0.6136, 0.4088], ["Fe", "16l", 0.1778, 0.6778, 0.0576], ["Hg", "4a", 0, 0, 0.25]], "relaxed_in": "r²SCAN", "starting_structure": "a calculated one from the Materials Project"}, "ground_state": {"method": "r²SCAN", "program": "our DFT code", "energy_above_hull_meV_per_atom": 34}, "notes_on_the_results": {"notes": ["By their coarse meshes of k-points, the list's energies can be several meV off.", "The polarisation is averaged over about 0.1 eV, and is negative since it favours the minority spin.", "The magnetic order is undecided, since the lowest states are too close to rank with confidence. One of them has opposed spins and no net moment, and the values are for another. The opposed moments on Pr are too small to count in the order's name, and over 0.5 μB they would make it ferrimagnetic.", "No state is clearly lower than this one, of those found from 35 collinear starts. The list's distances and energies, per Fe, are from rougher runs with fewer k-points, on the structure relaxed from parallel spins. With the two compared states relaxed and with the full k-points, the best other state lies 0.3 meV per Fe lower. That is so slight that parallel spins are shown by convention. The list leaves out further states, from +178 up."]}}